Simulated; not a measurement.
{"formula": "Ba2MgPd3As4", "space_group": "P-4m2", "property": "relaxed structure and formation energy", "method": {"name": "r²SCAN", "program": "dft", "known_error": "On compounds other than oxides and halides in our tests, it missed measured formation enthalpies by 0.06 eV per atom and volumes by 1.6% on average. Its competing phases and elements may have used any of our builds. Put on one zero, their energies agreed within 0.13 meV per atom in nine of ten, but about one magnetic run in fifty ended in another state."}, "notes": ["A learned potential took the relaxation's first steps, and DFT finished it. No distortion of lower symmetry was looked for, except any that an order of spins or orbitals brings, so the crystal may be unstable against one.", "The hull is built from a list of measured and predicted phases of these elements, in the same method. Most of those were relaxed by a learned potential and then loosely by DFT, which in a few left the potential's cell as it was.", "In our tests the cohesive energies of 22 transition metals missed by 0.4 eV per atom on average, and a compound carries its elements' errors in proportion.", "The states at the Fermi level are averaged over about 0.1 eV.", "A label such as Pd1 counts that element's sites, in the structure's order.", "Our list of phases has no other structure of this formula, so none was compared."], "values": {"formation_energy_eV_per_atom": -0.895, "energy_above_hull_meV_per_atom": 33, "cohesive_energy_eV_per_atom": 3.85, "band_gap_eV": 0.0, "states_at_fermi_level_per_eV_per_atom": 0.33, "unenhanced_sommerfeld_coefficient_mJ_per_K2_per_mol_of_atoms": 0.78, "density_g_per_cm3": 7.0, "volume_Å3_per_atom": 21.77, "magnetic_order": "none", "dimensions_of_bonding": 3, "is_polar": false, "nearest_neighbours_Å": {"Pd–As": 2.55, "Mg–As": 2.7, "Ba–As": 3.42}, "neighbours": {"Ba": "8 As (4 at 3.42 and 4 at 3.44 Å)", "Mg": "4 As at 2.70 Å and 4 Pd at 3.20 Å [MgAs₄ tetrahedron, angles 107 to 114°]", "Pd1": "4 As at 2.70 Å and 4 Mg at 3.20 Å [PdAs₄ tetrahedron, angles 107 to 114°]", "Pd2": "5 As (4 at 2.55 and 1 at 2.66 Å) [distorted PdAs₅ square pyramid]", "As1 and As2": "4 Pd at 2.55 Å and 4 Ba at 3.42 Å", "As3": "3 Pd (1 at 2.66 and 2 at 2.70 Å), 2 Mg at 2.70 Å and 4 Ba at 3.44 Å"}, "shortest_distances_of_other_pairs_Å": {"Ba–Pd": 3.48, "Ba–Mg": 3.57, "Pd–Pd": 3.98}, "lowest_mixture_of_other_formulas": [{"formula": "BaPd2As2", "space_group": "I4/mmm", "share_of_atoms": 0.75, "formation_energy_eV_per_atom": -0.852, "structure_is_from": "the Materials Project"}, {"formula": "BaMg2As2", "space_group": "P-3m1", "share_of_atoms": 0.25, "formation_energy_eV_per_atom": -1.154, "structure_is_from": "the Materials Project"}], "energy_above_that_mixture_meV_per_atom": 33}, "structure": {"cell": {"a": 4.523, "c": 10.642}, "sites": [["Ba", "2g", 0, 0.5, 0.2593], ["Mg", "1a", 0, 0, 0], ["Pd", "1b", 0.5, 0.5, 0], ["Pd", "2g", 0, 0.5, 0.611], ["As", "1c", 0.5, 0.5, 0.5], ["As", "1d", 0, 0, 0.5], ["As", "2g", 0, 0.5, 0.8608]], "relaxed_in": "r²SCAN", "before_relaxation": {"source": "a calculated one from the Alexandria database", "space_group": "P-4m2", "cell": {"a": 4.54, "c": 10.779}, "sites": [["Ba", "2g", 0, 0.5, 0.2591], ["Mg", "1a", 0, 0, 0], ["Pd", "1b", 0.5, 0.5, 0], ["Pd", "2g", 0, 0.5, 0.6138], ["As", "1c", 0.5, 0.5, 0.5], ["As", "1d", 0, 0, 0.5], ["As", "2g", 0, 0.5, 0.8602]]}}, "notes_on_the_results": {"notes": ["Through its 8 As, Ba shares faces with 4 Ba and 5 Pd, edges with 4 Ba, 2 Mg and 2 Pd, and corners with 4 Ba, 4 Mg and 8 Pd. Through its 4 As, Mg shares edges with 4 Ba and 4 Pd, and corners with 8 Ba, 4 Mg (Mg–As–Mg 114°) and 4 Pd. Through its 4 As, Pd1 shares edges with 4 Ba and 4 Mg, and corners with 8 Ba and 8 Pd (Pd–As–Pd 114 to 123°). Through its 5 As, Pd2 shares faces with 5 Ba, edges with 4 Pd, and corners with 4 Ba, 2 Mg and 6 Pd (Pd–As–Pd 123 to 125°).", "The formation energy is relative to bcc Ba, hcp Mg, fcc Pd (ferromagnetic in r²SCAN, unlike the real metal; the moments lower that metal by about 10 meV per Pd atom) and black As (not its usual form).", "No lower state came from starting with parallel or opposed spins."]}, "run_times": {"relaxation_and_ground_state": ["The learned potential PET-MAD, first guess at the structure, which DFT may not use (10 atoms): 41 s on 4 vCPUs (AMD EPYC).", "r²SCAN single point, 8 runs: from 9 s (10 atoms, 144 k-points, light settings) to 52 s (20 atoms, 72 k-points, spin-polarised, light settings) on 4 vCPUs (AMD EPYC), summing to 3.3 min.", "r²SCAN single point (20 atoms, 72 k-points, spin-polarised, light settings): 40 s on 16 vCPUs (Intel Xeon).", "r²SCAN relaxation (10 atoms, 192 k-points, 5 steps): 9 s on 16 vCPUs (AMD EPYC).", "r²SCAN single point with band energies (10 atoms, 196 k-points, bands at 121 k-points): 16 s on 16 vCPUs (AMD EPYC).", "Together these used 33 vCPU-minutes."]}}